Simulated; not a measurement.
{"formula": "C5H3N2S2", "space_group": "P2_1", "property": "refractive index and optical absorption", "method": {"name": "r²SCAN+rVV10 by independent particles, moved to HSE06's gap, without excitons, local fields, phonons or spin–orbit coupling", "program": "dft", "known_error": "We have no test on magnets, and in our tests on 54 other crystals with direct gaps over 1.2 eV, it missed the refractive index measured below the gap by 3% on average."}, "notes": ["The onsets rest on HSE06's gap, which is too narrow in such crystals, and leave out excitons, which lower a real edge and so take back much of that error, or reverse it. In our two tests, that gap lay 0.3 and 0.4 eV above the measured edge of absorption.", "The remaining notes are on the crystal's structure and ground state.", "A measured crystal that otherwise matches it is reported with a distortion to a lower symmetry, which the calculated one lacks.", "r²SCAN+rVV10 can choose the wrong magnetic order, or give one to a crystal that really has none."], "caution": "Some of these results are doubtful; see the notes after them.", "values": {"refractive_index_at_long_wavelengths": 2.34, "electronic_permittivity": 5.49, "refractive_index_at_589_nm": 1.86, "refractive_index_at_589_nm_by_polarisation": {"along a": 0.6, "perpendicular to the ab plane": 2.33, "along b": 2.66}, "birefringence_at_long_wavelengths": 0.295, "birefringence_at_589_nm": 2.056, "abbe_number": null, "onset_of_direct_absorption_at_1_per_μm_eV": 1.6, "onset_above_band_gap_eV": 0.06, "onset_of_direct_absorption_at_10_per_μm_eV": 1.62, "direct_absorption_at_589_nm_per_μm": 17, "efficiency_of_an_ideal_solar_cell_0.5_μm_thick_by_direct_absorption_percent": 28.9}, "structure": {"cell": {"a": 3.464, "b": 14.319, "c": 5.787, "beta": 104.62}, "sites": [["C", "2a", 0.0175, 0.9663, 0.6016], ["C", "2a", 0.073, 0.8723, 0.661], ["C", "2a", 0.1139, 0.0305, 0.7866], ["C", "2a", 0.224, 0.8484, 0.9037], ["C", "2a", 0.2633, 0, 0.0202], ["H", "2a", 0.0737, 0.1043, 0.7493], ["H", "2a", 0.0969, 0.4882, 0.5817], ["H", "2a", 0.3391, 0.05, 0.1661], ["N", "2a", 0.1094, 0.692, 0.6696], ["N", "2a", 0.3206, 0.9097, 0.0809], ["S", "2a", 0.02, 0.2772, 0.5273], ["S", "2a", 0.2666, 0.7277, 0.9477]], "relaxed_in": "r²SCAN+rVV10", "starting_structure": "a measured one from the Crystallography Open Database"}, "ground_state": {"method": "r²SCAN+rVV10", "program": "dft", "energy_above_hull_meV_per_atom": 342, "magnetic_order": "antiferromagnetic"}, "notes_on_the_results": {"notes": ["Every transition is moved up by 0.88 eV, which makes the least direct gap 1.60 eV, as in HSE06. The band gap in HSE06 is 1.54 eV, and without phonons nothing is absorbed between the two.", "The transition across r²SCAN+rVV10's least direct gap is weak: its Kane energy 2|p|²/m is 0.57 eV, as a mean over polarisations. Several states lie at each end, and the Kane energy is summed over those at one end. No transition at that point up to 3.0 eV higher has a mean Kane energy of 1 eV. But absorption is strong just above that gap, so the transition across the least direct gap doesn't describe the edge.", "Some polarisation reaches 1 per μm at 1.60 eV, and at 2.53 eV all of them do, a spread of 0.93 eV. The first polarisation lies at 6° from a and the last at 49° from c, 62° apart.", "Up to 9 eV, the mean ε₂, smoothed by 0.1 eV, has 6 peaks, of which the lowest in energy and the most prominent are 9.6 at 1.7 eV, 4.1 at 2.7 eV, 4.0 at 4.6 eV and 7.5 at 6.1 eV.", "Light of 589 nm lies above the direct gap, so the index there is the real part of a complex one, which we haven't tested and which can change fast with the wavelength. The mean index rises by 0.1597 from 656 to 486 nm, for an Abbe number of 5.4, which doesn't count, since the crystal absorbs at or near those wavelengths.", "The mean indices, the absorption, its onsets and the efficiency are from n and k averaged over the three principal polarisations, whose permittivities are the eigenvalues of the complex tensor. The electronic permittivity is the mean of those eigenvalues in the static limit, and so needn't be the mean index squared. At 589 nm the three polarisations have indices of 0.60, 2.33 and 2.66, and coefficients 4πk/λ of 51, 0.38 and 0.13 per μm. The onsets that are given for single polarisations are for linear ones, which needn't be these. Where the polarisations differ much, a real film or powder can be far from their mean, depending on its grains' size and orientation. For the first polarisation, ε₁ is negative, and a flat face would reflect 71% of the light, so the coefficient says how fast light dies away inside the crystal, and not how much of a beam is absorbed. Strong transitions at lower photon energies push at least one polarisation's ε₁ near or below zero there. Local fields and those transitions' lifetimes would move and weaken that resonance, so the values at this wavelength are only rough.", "Sunlight (AM1.5G) offers 27.6 mA/cm² above the band gap of 1.54 eV, of which a film 500 nm thick on a mirror, with no reflection at its front, absorbs 25.3 by direct transitions. With only the radiative loss of a perfect absorber with that gap, a film's efficiency would be 28.9%. That is as uncertain as the absorption near the edge.", "The shift exceeds the gap that it corrects, so the strength of the absorption near the edge is uncertain. Where that absorption is strong, the index is uncertain too, even at long wavelengths. In a magnet one shift for all transitions is crude, and those within an ion's own shell, which colour many such crystals, are missing. Local fields, which are strong in a molecule or a molecular ion, would lower the index most along its bonds, and can halve the birefringence.", "The remaining notes are on the crystal's structure and ground state.", "Its volume ends 7% smaller than in the measured structure from which it began. The calculation leaves out thermal and zero-point expansion.", "The crystal's relaxation began in space group P2_1 with 48 atoms in the primitive cell, and ended within 0.03 Å of a smaller cell in that group.", "Where a spin is spread over several atoms, as here, the gap in r²SCAN+rVV10 was typically about half of HSE06's in our tests."]}, "run_times": {"this_property": ["HSE06 single point with band energies (48 atoms, 12 k-points, bands at 7 k-points, spin-polarised): 3.0 min on 16 vCPUs (Intel Xeon).", "r²SCAN+rVV10 single point with independent-particle optics (48 atoms, 80 k-points, 217 bands, k·p interpolation between the k-points, spin-polarised): 4.9 min on 16 vCPUs (Intel Xeon).", "r²SCAN+rVV10 single point with independent-particle optics (48 atoms, 80 k-points, 1 k-point for the optics, 59 empty bands, spin-polarised): 2.5 min on 16 vCPUs (Intel Xeon).", "Together these used 2.8 vCPU-hours."]}}